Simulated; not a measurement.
{"formula": "LiInTe2", "space_group": "I-42d", "property": "Pockels effect", "method": {"name": "r²SCAN perturbation theory for χ⁽²⁾, the Raman tensors and the Born charges, and r²SCAN+rVV10 finite displacements for the vibrations at Γ, in a clamped cell at 0 K and at low optical frequency", "program": "The DFT code, with our own scripts for combining those by Veithen, Gonze and Ghosez's formula", "known_error": "In our tests on ten bulk crystals with gaps over 1.5 eV in r²SCAN, a main entry was typically 16% from the measured one and 0.6 to 1.3 times it, but three or four times off against films of AlN and GaN, and other entries were rougher."}, "notes": ["r is in Voigt's notation, with x, y and z along a, b and c. Symmetry gives the entries that aren't listed, and all change sign in the inverted crystal.", "Each largest value is over all polarisations of the light and directions of the field. The field's sense, which isn't given, is the one that makes r positive, and its parts' signs follow that.", "A field E changes the refractive index n by −n³rE/2.", "A direction in square brackets is a lattice vector's.", "The values leave out spin–orbit coupling.", "The remaining notes are on the crystal's structure and ground state.", "The gap in r²SCAN+rVV10 is typically 20 to 30% too narrow, by our tests.", "With spin–orbit coupling a gap in r²SCAN+rVV10 is usually too narrow, so it needn't be nearer the real one than the gap without."], "values": {"largest_r_pm_per_V": 6.14, "largest_n3r_pm_per_V": 98.9, "largest_n3r_over_the_permittivity_along_the_field_pm_per_V": 10.8, "of_the_largest_r": {"light_polarised": "at θ = 66° from z and φ = 45° from x", "field": "along [111]", "electrons_part_pm_per_V": 5.03, "ions_part_pm_per_V": 1.11, "clamped_permittivity_along_the_field": 9.49, "vibrations_that_give_most": [{"frequency_cm-1": 60, "part_pm_per_V": 1.93, "kinetic_energy": "71% on Te and 25% on In"}, {"frequency_cm-1": 163, "part_pm_per_V": -0.81, "kinetic_energy": "56% on Te and 44% on In"}, {"frequency_cm-1": 61, "part_pm_per_V": 0.42, "kinetic_energy": "64% on Te and 34% on In"}]}, "of_the_largest_n3r_over_the_permittivity": {"light_polarised": "at θ = 54° from z and φ = 45° from x", "field": "at θ = 57° from z and φ = 45° from x", "refractive_index": 2.536, "r_pm_per_V": 5.95, "electrons_part_pm_per_V": 5.13, "ions_part_pm_per_V": 0.83, "clamped_permittivity_along_the_field": 9.0, "vibrations_that_give_most": [{"frequency_cm-1": 60, "part_pm_per_V": 1.04, "kinetic_energy": "71% on Te and 25% on In"}, {"frequency_cm-1": 61, "part_pm_per_V": 0.76, "kinetic_energy": "64% on Te and 34% on In"}]}, "r_pm_per_V": {"r63": -6.01, "r41": -4.76}, "electrons_parts_pm_per_V": {"r63": -4.63, "r41": -4.35}, "ions_parts_pm_per_V": {"r63": -1.38, "r41": -0.41}, "refractive_indices_for_light_polarised": {"across c": 2.511, "along c": 2.589}}, "structure": {"cell": {"a": 6.441, "c": 12.598}, "sites": [["Li", "4a", 0, 0, 0], ["In", "4b", 0, 0, 0.5], ["Te", "8d", 0.2422, 0.25, 0.125]], "relaxed_in": "r²SCAN+rVV10", "starting_structure": "a calculated one from the Materials Project"}, "ground_state": {"method": "r²SCAN+rVV10", "program": "dft", "energy_above_hull_meV_per_atom": 0, "magnetic_order": "none"}, "notes_on_the_results": {"notes": ["The electrons' response keeps r²SCAN's own gap, which is about 2.0 eV on its k-mesh, though a mesh can miss the band edges. The cell is clamped, as above its acoustic resonances, so the part that a piezoelectric strain adds is left out.", "The product n³r is largest for about the same light and field as r."]}, "run_times": {"this_property": ["r²SCAN DFPT Raman tensors and χ⁽²⁾ with their ground state (8 atoms, 4×4×4 k-mesh, 7×7×7 k-mesh for the density and further k-points of its own for the field's response): 67 s on 16 vCPUs (AMD EPYC).", "r²SCAN+rVV10 finite-difference Γ-point phonons with their ground state (8 atoms, 75 k-points): 4.3 min on 4 vCPUs (Intel Xeon Platinum 8124M).", "r²SCAN DFPT permittivity and Born charges with their ground state (8 atoms, 75 k-points, further k-points of its own for the field's response): 1.9 min on 4 vCPUs (AMD EPYC 7R13).", "Together these used 43 vCPU-minutes."]}}